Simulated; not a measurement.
{"conductor": "Cu (fcc)", "grain_boundary": "asymmetric 50.1° boundary (2 -3 0)/(-2 8 -7) (Σ39)", "series": ["Asymmetric high-angle grain boundaries in Cu (fcc)", "The asymmetric 50.1° boundary (2 -3 0)/(-2 8 -7) (Σ39) in cubic conductors"], "method_of_the_energies": "Plane-wave PAW DFT in our DFT code, at 0 K, without vibrations or spin–orbit coupling. The periodic cell has 179 atoms, and two boundaries about 15 Å apart, which an inversion makes alike. r²SCAN relaxed its atoms (to 0.015 eV/Å, on a coarser mesh, and without the program's test for saddles) and its third vector. The energies are single points on a mesh of 136 k-points in the whole zone, in 2 layers along the normal, with a Gaussian smearing of 0.15 eV extrapolated to none, and with the search for lower electronic states on. Those in PBEsol and RPBE are on r²SCAN's structures, scaled evenly to each method's own bulk volume. The plane waves fade out smoothly around 450 eV in r²SCAN, 450 eV in PBEsol and 450 eV in RPBE. The boundary's energy is the excess over the perfect crystal, on the same k-points in the plane, so that much of their error cancels.", "method_of_the_resistance": "Landauer transmission at zero bias between two semi-infinite perfect crystals, from plane-wave PAW DFT in our DFT code, in r²SCAN, PBEsol and LAK (the meta-GGA of Lebeda, Aschebrock and Kümmel), all on one structure. The junction's potential comes from a slab of 271 atoms, with about 15 Å or more of each crystal, k-points that span 38 Å or more, a Gaussian smearing of 0.1 eV and no search for lower electronic states. Each crystal's potential comes from a bulk run of its own. The plane waves fade out smoothly around 450 eV in r²SCAN, 360 eV in PBEsol and 570 eV in LAK. The conductance per area, G, is averaged over the electrons' energies at 300 K, with the atoms at rest, and is summed over 72 inequivalent k-points in r²SCAN, on a fixed mesh of 14×10. With G₁ and G₂ the perfect crystals' ballistic conductances, the specific resistance is 1/G − (1/G₁ + 1/G₂)/2, a formula that takes the arriving electrons' directions to be randomised. 1 fΩ m² is 10⁻¹⁵ Ω m². The junction is one boundary of the periodic cell, cut midway to the next on each side, and not relaxed again. The program's second, refined self-consistent run was left out.", "structure_found_by": "Learned potentials only proposed the structures. 2 independent searches, and one more from their best, made 3,293 trials on the learned NEP89 and PET-MAD-XS, many with annealing, that varied the grains' slide and the boundary's number of atoms. The learned PET-MAD ranked the best. r²SCAN relaxed 5 candidates, and this is the lowest that ended soundly, as the relaxation's mesh ranked them. No larger repeat was tried, and the search kept the boundary to a layer about 10 Å thick.", "tests": "These tests began from our usual meshes, which have a single layer of k-points along the normal. We tested one randomly drawn high-angle boundary in each of nine conductors, in r²SCAN. Grains about 1.7 times as thick changed the energy by at most 3%. Outside MoSi2, they changed the resistance by 4% in Cu and by under 2% in the rest. In six, 18 Å of each crystal in place of 11, and a finer sum over k-points, each changed the resistance by under 1%. MoSi2's changed by 7% with a longer slab and by 2% with a finer sum. Searches twice as long, from other seeds, changed the energy by at most 1.9% for eight boundaries in elemental metals and eight in compounds, but two of their resistances by 5 and 9%. For one boundary each in CoAl, RhAl, IrAl, NiSi and NiSi2, 22 Å of each crystal in place of 15 changed the resistance by at most 0.4%, though a crystal's potential had strayed by up to 0.5 eV. On 15 ordered grain boundaries in 11 conductors, 25 Å of each crystal in the slab changed the resistance by at most 0.5%. As a second code, SIESTA with TBtrans repeated 21 of our smaller general boundaries and faults in PBEsol, on the same structures and by the same formula. Of those, 9 had guests, and all were drawn at random. Our DFT code's whole resistance differed from SIESTA's by a median 0.9%, and by at most 19%.", "lab_check": "This method missed its lab check. As a share of what measured polycrystals show for each boundary crossed, which is itself uncertain by up to twofold, the median resistance of three to five clean general boundaries was about 110% in Al, 30% in Cu and 30% in Ni. Against less certain measurements it was about 110% in Ag, 50% in Au and 90% in Mo. In Zn the search gave too few boundaries to compare. Earlier studies by this method missed too, as real boundaries in bulk metals resisted more than the calculated ones. These energies haven't been compared with measurements.", "geometry": {"chosen": "At random, from the boundaries with unlike planes on the two sides that fit a small periodic cell, are turned by over 15° and lie over 10° from a symmetric one, leaving out those near Σ3 to Σ11. It stands for a general boundary, but isn't a draw from a real film's.", "lower grain": {"plane": "(2 -3 0)", "along_x": "[3 2 1]"}, "upper grain": {"plane": "(-2 8 -7)", "along_x": "[-3 1 2]"}, "disorientation_deg": 50.1, "that_smallest_equivalent_rotation's_axis_from_the_boundary's_normal_deg": 90, "sigma": 39, "largest_strain_of_either_grain_in_the_plane_percent": 0.0, "r²SCAN_lattice_constants_A": [3.576, 3.576, 3.576]}, "doubts": ["Some of these results are doubtful; see the notes after them."], "energy_J_m2": {"r²SCAN": 0.94, "PBEsol": 0.98, "RPBE": 0.76}, "resistance": {"r²SCAN": {"specific_resistance_fOhm_m2": 0.241, "conductance_per_fOhm_m2": 0.909, "perfect_crystal's_ballistic_conductance_per_fOhm_m2": 1.16, "percent_of_channels_reflected": 21.9, "percent_that_must_reflect_for_want_of_a_channel_at_the_same_wavevector_of_this_cell": 3.0, "change_in_the_resistance_on_every_other_k_point_percent": 1.5}, "PBEsol": {"specific_resistance_fOhm_m2": 0.239, "conductance_per_fOhm_m2": 0.9107, "perfect_crystal's_ballistic_conductance_per_fOhm_m2": 1.16, "percent_of_channels_reflected": 21.8, "percent_that_must_reflect_for_want_of_a_channel_at_the_same_wavevector_of_this_cell": 3.0, "change_in_the_resistance_on_every_other_k_point_percent": 1.2}, "LAK": {"specific_resistance_fOhm_m2": 0.248, "conductance_per_fOhm_m2": 0.9012, "perfect_crystal's_ballistic_conductance_per_fOhm_m2": 1.16, "percent_of_channels_reflected": 22.4, "percent_that_must_reflect_for_want_of_a_channel_at_the_same_wavevector_of_this_cell": 3.0, "change_in_the_resistance_on_every_other_k_point_percent": 0.8}}, "its_range_across_methods_as_percent_of_their_mean": 3.7, "resistivity_that_one_such_boundary_across_a_line_every_10_nm_would_add_uOhm_cm": {"r²SCAN": 2.41, "PBEsol": 2.39, "LAK": 2.48}, "resistance_over_that_of_a_wall_that_scatters_every_electron_at_random": {"r²SCAN": 0.28, "PBEsol": 0.28, "LAK": 0.29}, "another_form_of_this_boundary": {"about": "In r²SCAN, the highest form on which one of the searches ended, as the relaxation's mesh ranked them.", "energy_J_m2": 0.94, "specific_resistance_fOhm_m2": 0.23}, "the_boundary": {"about": "In r²SCAN, against the perfect crystal with as many atoms. An atom is disturbed if its dozen or so nearest neighbours lie, as a root mean square, over 0.25 Å from their places on either side.", "repeat's_area_A2": 69.2, "excess_volume_A3_per_A2": 0.23, "disturbed_atoms_per_nm2": 40.5, "thickness_of_their_layer_A": 5.8, "change_in_pairs_within_3.05_A_per_nm2": {"Cu–Cu": -13.0}, "shortest_distances_A": {"Cu–Cu": {"here": 2.32, "in_the_bulk": 2.53}}, "roomiest_hole's_distance_to_its_atoms_A": {"here": 1.97, "in_the_bulk": 1.79}}, "structure": {"repeat_in_the_plane_A": [[6.6894, 0.0, 0.0], [2.8669, 10.3368, 0.0]], "lower_crystal": {"fills_the_heights_below_A": 0.0, "vectors_A": [[0.9556, 3.4456, 0.0], [-5.7338, 3.4456, 0.0], [-2.3891, 0.6626, 0.4959]], "atoms_A": [["Cu", 4.061, 10.005, -0.248]]}, "atoms_between_A": [["Cu", 5.497, 0.332, 0.233], ["Cu", 6.463, 3.789, 0.237], ["Cu", 7.399, 7.208, 0.266], ["Cu", 3.106, 1.001, 0.73], ["Cu", 5.003, 7.873, 0.748], ["Cu", 4.068, 4.446, 0.756], ["Cu", 0.726, 1.665, 1.239], ["Cu", 2.618, 8.527, 1.24], ["Cu", 1.671, 5.111, 1.26], ["Cu", 5.024, 2.333, 1.707], ["Cu", 5.966, 5.756, 1.723], ["Cu", 6.921, 9.208, 1.733], ["Cu", 2.626, 2.998, 2.207], ["Cu", 4.53, 9.872, 2.233], ["Cu", 3.583, 6.409, 2.273], ["Cu", 5.974, 0.192, 2.68], ["Cu", 6.947, 3.63, 2.739], ["Cu", 7.885, 7.104, 2.785], ["Cu", 3.561, 0.879, 3.185], ["Cu", 5.475, 7.759, 3.203], ["Cu", 4.551, 4.298, 3.278], ["Cu", 3.069, 8.392, 3.714], ["Cu", 1.164, 1.515, 3.76], ["Cu", 2.171, 4.992, 3.779], ["Cu", 6.504, 5.612, 4.123], ["Cu", 5.456, 2.157, 4.136], ["Cu", 7.404, 9.146, 4.2], ["Cu", 2.999, 2.882, 4.627], ["Cu", 5.017, 9.791, 4.7], ["Cu", 4.158, 6.25, 4.796], ["Cu", 6.325, 0.12, 5.16], ["Cu", 7.307, 3.462, 5.272], ["Cu", 6.179, 7.624, 5.54], ["Cu", 8.458, 6.615, 5.632], ["Cu", 3.86, 0.895, 5.724], ["Cu", 3.662, 8.374, 6.03], ["Cu", 4.85, 3.228, 6.169], ["Cu", 6.109, 5.311, 6.422], ["Cu", 1.287, 1.085, 6.546], ["Cu", 8.116, 8.914, 6.666], ["Cu", 2.439, 3.171, 6.96], ["Cu", 3.643, 5.254, 7.001], ["Cu", 5.923, 9.448, 7.183], ["Cu", 5.443, 1.038, 7.503], ["Cu", 4.991, 7.182, 7.525], ["Cu", 6.736, 3.163, 7.721], ["Cu", 8.034, 5.263, 7.872], ["Cu", 2.629, 7.315, 8.079], ["Cu", 3.85, 9.467, 8.245], ["Cu", 2.901, 1.2, 8.39], ["Cu", 4.317, 3.233, 8.568], ["Cu", 6.996, 7.425, 8.816], ["Cu", 5.664, 5.266, 8.817], ["Cu", 8.308, 9.485, 9.091], ["Cu", 0.46, 1.253, 9.246], ["Cu", 1.892, 3.311, 9.402], ["Cu", 3.269, 5.375, 9.533], ["Cu", 5.977, 9.535, 9.827], ["Cu", 4.605, 7.47, 9.827], ["Cu", 4.728, 1.278, 10.056], ["Cu", 6.18, 3.332, 10.245], ["Cu", 7.572, 5.439, 10.372], ["Cu", 2.234, 7.517, 10.548], ["Cu", 3.642, 9.596, 10.741], ["Cu", 2.325, 1.325, 10.886], ["Cu", 3.772, 3.399, 11.044], ["Cu", 5.17, 5.472, 11.238], ["Cu", 6.565, 7.562, 11.358], ["Cu", 7.961, 9.638, 11.553], ["Cu", 6.606, 1.368, 11.732], ["Cu", 1.371, 3.448, 11.875], ["Cu", 2.781, 5.529, 12.025], ["Cu", 4.171, 7.605, 12.24], ["Cu", 5.598, 9.676, 12.359], ["Cu", 4.209, 1.418, 12.547], ["Cu", 5.657, 3.492, 12.712], ["Cu", 7.083, 5.571, 12.857], ["Cu", 8.481, 7.65, 13.034], ["Cu", 3.216, 9.723, 13.215], ["Cu", 1.818, 1.462, 13.367], ["Cu", 3.263, 3.542, 13.526], ["Cu", 4.685, 5.614, 13.705], ["Cu", 6.102, 7.691, 13.852], ["Cu", 7.523, 9.767, 14.035], ["Cu", 6.111, 1.51, 14.2], ["Cu", 7.561, 3.583, 14.354], ["Cu", 2.297, 5.662, 14.517], ["Cu", 3.708, 7.734, 14.704], ["Cu", 5.14, 9.81, 14.849], ["Cu", 3.72, 1.552, 15.02]], "upper_crystal": {"fills_the_heights_above_A": 15.103, "vectors_A": [[-6.6894, 0.0, 0.0], [-2.8669, -10.3368, 0.0], [1.4334, 2.0762, 0.1653]], "atoms_A": [["Cu", 3.72, 1.552, 15.02]]}}, "notes_on_the_results": {"doubts": ["Fewer than two of the independent searches ended on a form that r²SCAN puts within 0.03 J/m² of this one, so a lower one may well exist.", "A candidate that r²SCAN put 0.31 J/m² (33%) lower was set aside, since even a grain's middle had left the crystal's sites. That gain may come only from the cell's two boundaries meeting, but between thicker grains this one may spread further."]}, "run_times": ["r²SCAN relaxation of the bulk, in our DFT code (1 atoms): 6 s on 16 vCPUs (AMD EPYC).", "search for the boundary's low forms, on the learned potentials NEP89, PET-MAD-XS and PET-MAD, 3 runs: 1,897 to 1,983 s each on 32 vCPUs (AMD EPYC, Intel Xeon).", "r²SCAN relaxation of a form of the boundary, in our DFT code, 5 runs (179 to 185 atoms): 382 to 1,780 s each on 32 vCPUs (AMD EPYC).", "r²SCAN single points of the grains' perfect crystals, in our DFT code (1 atoms): 16 s on 16 vCPUs (AMD EPYC).", "r²SCAN single point of the bicrystal, in our DFT code, 2 runs (179 to 185 atoms): 109 to 148 s each on one H100.", "r²SCAN single points of the grains' perfect crystals, in our DFT code (1 atoms): 16 s on one H100.", "PBEsol relaxation of the bulk, in our DFT code (1 atoms): 6 s on 16 vCPUs (AMD EPYC).", "PBEsol single point of the bicrystal, in our DFT code (179 atoms): 60 s on one H100.", "PBEsol single points of the grains' perfect crystals, in our DFT code (1 atoms): 15 s on one H100.", "RPBE relaxation of the bulk, in our DFT code (1 atoms): 6 s on 16 vCPUs (AMD EPYC).", "RPBE single point of the bicrystal, in our DFT code (179 atoms): 71 s on one H100.", "RPBE single points of the grains' perfect crystals, in our DFT code (1 atoms): 15 s on one H100.", "r²SCAN transmission in our DFT code, 2 runs (271 to 274 atoms): 111 to 112 s each on one H100.", "PBEsol transmission in our DFT code (271 atoms): 103 s on one H100.", "LAK transmission in our DFT code (271 atoms): 144 s on one H100."]}